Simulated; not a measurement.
{"formula": "Tl2Nb6VCl18", "space_group": "R-3", "property": "magnetic ground state among collinear orders", "method": {"name": "r²SCAN+U (U = 1 eV on V)", "program": "dft", "known_error": "On oxides and halides with a U in our tests, it told rightly whether a magnet has a net moment or is an antiferromagnet in 158 of 184, missed measured ordered moments by 0.3 μB on average, and gave an order to 10 of 11 that really have none. Its competing phases and elements may have used one too. Put on one zero, their energies agreed within 0.13 meV per atom in nine of ten, but about one magnetic run in fifty ended in another state."}, "notes": ["The moments are spins alone, and a site's is that within a sphere whose radius is about 0.4 of its atom's shortest bond.", "The values with spin–orbit coupling rest on a further run, with no atom moved and the spins started along c. All the others leave it out.", "In our tests on five chlorides and bromides, the gap in r²SCAN with a U was up to 1.5 eV too narrow."], "caution": "Some of these results are doubtful; see the notes after them.", "structure": {"cell": {"a": 9.202, "c": 25.345}, "sites": [["Tl", "6c", 0, 0, 0.278], ["Nb", "18f", 0.0439, 0.2016, 0.547], ["V", "3a", 0, 0, 0], ["Cl", "18f", 0.029, 0.2409, 0.9419], ["Cl", "18f", 0.0482, 0.2442, 0.1675], ["Cl", "18f", 0.0508, 0.2364, 0.389]], "relaxed_in": "r²SCAN+U (U = 1 eV on V)", "starting_structure": "a measured one from the Crystallography Open Database"}, "values": {"magnetic_order": "ferromagnetic", "kind_of_order_is_decided_in_this_method": false, "net_moment_μB_per_formula_unit": 3.0, "magnetisation_T": 0.056, "site_moments_μB": {"V": 2.55}, "with_spin_orbit": {"sizes_of_spin_moments_μB": {"V": 2.55}, "net_spin_moment_μB_per_formula_unit": 3.0}, "without_it_on_the_same_k_points": {"sizes_of_spin_moments_μB": {"V": 2.55}, "net_spin_moment_μB_per_formula_unit": 3.0}, "list_of_orders": [{"order": "spins opposed in none of the V–V pairs at 9.20 Å and all at 9.98 Å", "energy_meV_per_magnetic_atom": -0.1}, {"order": "spins opposed in 2/3 of the V–V pairs at 9.20 Å and 1/3 at 9.98 Å", "energy_meV_per_magnetic_atom": 0.0}, {"order": "parallel spins", "energy_meV_per_magnetic_atom": 0}, {"order": "spins opposed in 2/3 of the V–V pairs at 9.20 Å and 2/3 at 9.98 Å", "energy_meV_per_magnetic_atom": 0.0}]}, "ground_state": {"method": "r²SCAN+U", "program": "dft", "energy_above_hull_meV_per_atom": 2}, "notes_on_the_results": {"notes": ["By their coarse meshes of k-points, the list's energies can be several meV off.", "The magnetic order is undecided, since the lowest states are too close to rank with confidence. One of them has opposed spins and no net moment, and the values are for another. The spins lie 9.2 Å or more apart and hardly couple, so they would be paramagnetic at all but the lowest temperatures.", "No state is clearly lower than this one, of those found from five collinear starts. The list's distances and energies, per V, are from rougher runs with fewer k-points, on the structure relaxed from parallel spins. With the full k-points, and relaxed only where that promised a gain, the best other state lies 0.1 meV per V lower. That is so slight that parallel spins are shown by convention. The list leaves out the state without moments, which lies at +3001."]}}